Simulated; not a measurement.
{"formula": "C13H15N3O2S", "space_group": "P-1", "property": "Bader charges", "method": {"name": "r²SCAN+rVV10, with Bader's analysis of the density", "program": "our DFT code", "known_error": "In our tests on over 100 crystals, our DFT code's and VASP's mean charges of an element differed by 0.01 e in the median, and by about 0.3 e at most, in perchlorates, where our DFT code's match a calculation with all the electrons."}, "notes": ["Sites are numbered by element in the order of the structure's list, and are given only where an element's atoms differ by 0.05 e or more.", "A Bader charge is not an oxidation state: in a salt it's usually smaller, and in an alloy it also counts how the atoms share the space.", "Our own script averages the atoms' charges, and gives any maximum of the density on a bond between two like atoms of a non-metal or metalloid to those atoms.", "The remaining notes are on the crystal's structure and ground state.", "In a crystal of molecules, the gap in r²SCAN+rVV10 was typically 35 to 45% narrower than by G₀W₀ in our tests."], "structure": {"cell": {"a": 5.724, "b": 8.92, "c": 12.37, "alpha": 92.4, "beta": 94.03, "gamma": 89.85}, "sites": [["C", "2i", 0.037, 0.3895, 0.2346], ["C", "2i", 0.061, 0.7658, 0.9277], ["C", "2i", 0.0718, 0.76, 0.2658], ["C", "2i", 0.0847, 0.9313, 0.2836], ["C", "2i", 0.1125, 0.71, 0.8247], ["C", "2i", 0.1477, 0.2791, 0.0309], ["C", "2i", 0.2142, 0.6519, 0.4431], ["C", "2i", 0.2314, 0.8675, 0.9921], ["C", "2i", 0.2402, 0.4357, 0.1904], ["C", "2i", 0.2972, 0.3805, 0.0886], ["C", "2i", 0.3085, 0.7793, 0.5214], ["C", "2i", 0.3124, 0.9909, 0.2638], ["C", "2i", 0.4464, 0.1897, 0.4896], ["H", "2i", -0.0093, 0.4335, 0.3132], ["H", "2i", 0.0505, 0.0177, 0.77], ["H", "2i", 0.0262, 0.6423, 0.4518], ["H", "2i", 0.0442, 0.9658, 0.366], ["H", "2i", 0.1018, 0.2765, 0.7149], ["H", "2i", 0.09, 0.7305, 0.1804], ["H", "2i", 0.1442, 0.944, 0.0473], ["H", "2i", 0.1951, 0.2359, 0.9521], ["H", "2i", 0.2108, 0.8831, 0.5091], ["H", "2i", 0.2728, 0.7453, 0.7916], ["H", "2i", 0.2884, 0.7485, 0.6048], ["H", "2i", 0.2997, 0.5476, 0.4655], ["H", "2i", 0.332, 0.9331, 0.9391], ["H", "2i", 0.3568, 0.8023, 0.0418], ["H", "2i", 0.4566, 0.4163, 0.0552], ["O", "2i", 0.424, 0.5027, 0.6567], ["O", "2i", 0.4699, 0.3454, 0.8175], ["N", "2i", 0.2522, 0.1636, 0.5007], ["N", "2i", 0.2517, 0.6792, 0.3298], ["N", "2i", 0.4967, 0.0343, 0.2491], ["S", "2i", 0.4251, 0.569, 0.2625]], "relaxed_in": "r²SCAN+rVV10", "starting_structure": "a measured one from the Crystallography Open Database"}, "values": {"mean_charges_e": {"C": 0.19, "H": 0.08, "O": -1.39, "N": -1.35, "S": 3.16}, "charges_of_unlike_sites_e": {"C1": -0.02, "C2": -0.02, "C3": 0.37, "C4": 0.09, "C5": -0.03, "C6": -0.02, "C7": 0.36, "C8": -0.04, "C9": -0.21, "C10": -0.01, "C11": 0.1, "C12": 0.96, "C13": 0.97, "H1": 0.07, "H2": 0.11, "H3": 0.07, "H4": 0.1, "H5": 0.09, "H6": 0.06, "H7": 0.01, "H8": 0.06, "H9": 0.1, "H10": 0.09, "H11": 0.11, "H12": 0.09, "H13": 0.05, "H14": 0.06, "H15": 0.08, "N1": -1.34, "N2": -1.4, "N3": -1.31}, "mean_basin_volumes_Å3": {"C": 10.0, "H": 5.9, "O": 17.6, "N": 18.5, "S": 5.5}}, "ground_state": {"method": "r²SCAN+rVV10", "program": "our DFT code", "energy_above_hull_meV_per_atom": 246, "magnetic_order": "none"}, "notes_on_the_results": {"notes": ["The remaining notes are on the crystal's structure and ground state.", "Its volume ends 7% smaller than in the measured structure from which it began. The calculation leaves out thermal and zero-point expansion."]}, "run_times": {"this_property": ["Our DFT code, r²SCAN+rVV10 single point with Bader charges (68 atoms, 80 k-points): 40 s on 16 vCPUs (AMD EPYC)."]}}